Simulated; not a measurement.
{"formula": "Pb2MnWO6", "space_group": "Fm-3m", "property": "effective masses", "method": {"name": "r²SCAN+U without spin–orbit coupling or phonons, as the bare bands' conductivity masses, averaged over each edge's carriers at 300 K", "program": "The DFT code and BoltzTraP2 26.3.1"}, "notes": ["The distance to the next band is the least at one k-point, among the states within 0.1 eV of the edge.", "The masses are averaged over magnetic domains.", "Spin–orbit coupling on its heavy atoms can change the masses markedly.", "The moments are held in their order, which a real crystal may have lost at 300 K. Another order, even of nearly the same energy, can halve or double a heavy mass.", "These masses can depend strongly on the U, and with the same U two codes differed by a quarter in one of our tests. Real carriers in such a crystal may hop as small polarons, which are left out.", "The remaining notes are on the crystal's structure and ground state.", "A real form can lie above another if it is made at high pressure or temperature. DFT can also misrank two forms, as r²SCAN puts rutile above anatase, and hcp Co above bcc.", "In our tests on oxides, the gap in r²SCAN with a U missed measured ones by 0.5 eV on average, and was about as often too wide as too narrow.", "With spin–orbit coupling a gap in r²SCAN+U is usually too narrow, so it needn't be nearer the real one than the gap without.", "r²SCAN+U can choose the wrong magnetic order, or give one to a crystal that really has none."], "caution": "Some of these results are doubtful; see the notes after them.", "structure": {"cell": {"a": 8.101}, "sites": [["Pb", "8c", 0.25, 0.25, 0.25], ["Mn", "4a", 0, 0, 0], ["W", "4b", 0.5, 0.5, 0.5], ["O", "24e", 0.2633, 0, 0]], "relaxed_in": "r²SCAN+U (U = 1.7 eV on Mn and 3 eV on W)", "starting_structure": "a calculated one from the Materials Project"}, "values": {"electron_mass_mₑ": 1.2, "electron_density_of_states_mass_mₑ": 2.7, "effective_density_of_conduction_states_at_300_K_per_cm3": 1.1e+20, "distance_to_the_next_conduction_band_of_its_spin_eV": 0.0, "hole_mass_mₑ": 11, "hole_density_of_states_mass_mₑ": 18, "effective_density_of_valence_states_at_300_K_per_cm3": 1.9e+21, "distance_to_the_next_valence_band_of_its_spin_eV": 0.01}, "ground_state": {"method": "r²SCAN+U", "program": "dft", "energy_above_hull_meV_per_atom": 44, "magnetic_order": "antiferromagnetic"}, "notes_on_the_results": {"notes": ["The magnetic cell is twice as large as the crystal's primitive cell. That folds the bands, so the next band can be the same one, brought from another wavevector.", "The remaining notes are on the crystal's structure and ground state.", "The crystal lies 44 meV per atom above another structure of this formula, one from the Materials Project in space group Pnma."], "on_the_method": {"known_error": "We have no test on magnets or on bands as narrow as its holes', whose masses depend strongly on the functional and the U, and whose real carriers often hop as small polarons."}}, "run_times": {"this_property": ["r²SCAN+U single point with band energies, 6 runs (20 atoms, 256 k-points, spin-polarised): from 18 s (bands at 28 k-points) to 60 s (bands at 320 k-points) on 16 vCPUs, summing to 4.1 min.", "BoltzTraP2, band interpolation and Boltzmann transport (20 atoms, 16 bands, 517 irreducible k-points): 19 s on 4 vCPUs (AMD EPYC).", "Together these used 67 vCPU-minutes."]}}